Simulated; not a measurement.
{"formula": "RbHgPdF6", "space_group": "C2", "property": "relaxed structure and formation energy", "method": {"name": "r²SCAN", "program": "dft", "known_error": "On oxides and halides in our tests, it missed measured formation enthalpies by 0.07 eV per atom and volumes by 1% on average. Its competing phases and elements may have used any of our builds. Put on one zero, their energies agreed within 0.13 meV per atom in nine of ten, but about one magnetic run in fifty ended in another state."}, "notes": ["A learned potential took the relaxation's first steps, and DFT finished it. No distortion of lower symmetry was looked for, except any that an order of spins or orbitals brings, so the crystal may be unstable against one.", "The values with spin–orbit coupling rest on a further run, with no atom moved and the spins started along c. All the others leave it out.", "The hull is built from a list of measured and predicted phases of these elements, in the same method. Most of those were relaxed by a learned potential and then loosely by DFT, which in a few left the potential's cell as it was.", "In our tests the cohesive energies of 22 transition metals missed by 0.4 eV per atom on average, and a compound carries its elements' errors in proportion.", "A label such as F1 counts that element's sites, in the structure's order.", "The formation energy is relative to bcc Rb, solid Hg, fcc Pd (ferromagnetic in r²SCAN, unlike the real metal; the moments lower that metal by about 10 meV per Pd atom) and F₂ molecules.", "Our list of phases has no other structure of this formula, so none was compared.", "r²SCAN can choose the wrong magnetic order, or give one to a crystal that really has none."], "caution": "Some of these results are doubtful; see the notes after them.", "values": {"formation_energy_eV_per_atom": -1.872, "energy_above_hull_meV_per_atom": 71, "cohesive_energy_eV_per_atom": 3.05, "band_gap_eV": 1.38, "gap_is_direct": false, "least_direct_gap_eV": 1.4, "density_g_per_cm3": 4.86, "volume_Å3_per_atom": 19.22, "magnetic_order": "ferromagnetic", "kind_of_order_is_decided_in_this_method": false, "net_moment_μB_per_formula_unit": 1.0, "formation_energy_with_spin_orbit_eV_per_atom": -1.868, "band_gap_with_spin_orbit_eV": 1.37, "dimensions_of_bonding": 3, "is_polar": true, "nearest_neighbours_Å": {"Pd–F": 1.96, "Hg–F": 2.22, "Rb–F": 2.79}, "neighbours": {"Rb": "6 F (2 at 2.79, 2 at 2.83 and 2 at 2.84 Å) [RbF₆ octahedron, angles 80 to 103°]", "Hg": "6 F (2 at 2.22, 2 at 2.36 and 2 at 2.40 Å) [HgF₆ octahedron, angles 69 to 109°]", "Pd": "6 F (4 at 1.96 and 2 at 2.19 Å)", "F1": "1 Pd at 1.96 Å, 1 Hg at 2.36 Å (Pd–F–Hg 103°) and 1 Rb at 2.84 Å", "F2": "1 Pd at 1.96 Å, 1 Hg at 2.40 Å (Pd–F–Hg 102°) and 1 Rb at 2.79 Å", "F3": "1 Pd at 2.19 Å, 1 Hg at 2.22 Å (Pd–F–Hg 100°) and 1 Rb at 2.83 Å"}, "shortest_distances_of_other_pairs_Å": {"Hg–Pd": 3.38}, "lowest_mixture_of_other_formulas": [{"formula": "Rb2PdF6", "space_group": "Fm-3m", "share_of_atoms": 0.5, "formation_energy_eV_per_atom": -2.34, "structure_is_from": "the Materials Project"}, {"formula": "HgF2", "space_group": "Fm-3m", "share_of_atoms": 0.333, "formation_energy_eV_per_atom": -1.614, "structure_is_from": "the Materials Project"}, {"formula": "PdF2", "space_group": "Pa-3", "share_of_atoms": 0.167, "formation_energy_eV_per_atom": -1.412, "structure_is_from": "the Materials Project"}], "energy_above_that_mixture_meV_per_atom": 71}, "structure": {"cell": {"a": 6.128, "b": 9.642, "c": 5.859, "beta": 92.41}, "sites": [["Rb", "2a", 0, 0, 0], ["Hg", "2b", 0, 0.6787, 0.5], ["Pd", "2b", 0, 0.3282, 0.5], ["F", "4c", 0.1431, 0.4773, 0.6779], ["F", "4c", 0.1571, 0.1864, 0.6814], ["F", "4c", 0.2177, 0.8124, 0.7169]], "relaxed_in": "r²SCAN", "before_relaxation": {"source": "a calculated one from the Alexandria database", "space_group": "C2", "cell": {"a": 6.21, "b": 10.107, "c": 5.661, "beta": 91.34}, "sites": [["Rb", "2a", 0, 0, 0], ["Hg", "2b", 0, 0.6741, 0.5], ["Pd", "2b", 0, 0.332, 0.5], ["F", "4c", 0.1336, 0.4789, 0.6885], ["F", "4c", 0.1515, 0.1935, 0.6912], ["F", "4c", 0.2064, 0.8153, 0.7157]]}}, "notes_on_the_results": {"notes": ["The lowest orders that were compared lie within 1 meV per magnetic atom of each other, so in this method the crystal would order only below about 10 K, if at all, unless other pairs of spins couple more strongly.", "Through its 6 F, Hg shares edges with 3 Pd. Through its 6 F, Pd shares edges with 3 Hg. That count leaves out Rb.", "The PdF₂ in the mixture lies 2 meV per atom below its usual form, which is in space group P4_2/mnm (COD 2310524).", "The magnetic order is undecided, since the lowest states are too close to rank with confidence.", "The band gap is indirect, from Γ to the zone-boundary point k = (0, 1, 0.5). Both edges of the gap belong to the majority spin. The least direct gap within one spin lies at the zone-boundary point k = (0, 1, 0.5). Here k is in the reciprocal axes of the conventional cell.", "Without a U, the gap in r²SCAN of a compound with moments on an open d shell can be several times too narrow."]}, "run_times": {"relaxation_and_ground_state": ["The learned potential PET-MAD, first guess at the structure, which DFT may not use (9 atoms): 14 s on 4 vCPUs (AMD EPYC).", "r²SCAN single point, 10 runs: from 6 s (9 atoms, 32 k-points, light settings) to 24 s (18 atoms, 18 k-points, spin-polarised, light settings) on 4 vCPUs (Intel Xeon), summing to 2.7 min.", "r²SCAN single point, 4 runs (spin-polarised): from 10 s (18 atoms, 24 k-points, light settings) to 25 s (9 atoms, 240 k-points) on 16 vCPUs (Intel Xeon), summing to 75 s.", "r²SCAN relaxation (9 atoms, 5×5×5 k-mesh, spin-polarised, 9 steps): 35 s on 16 vCPUs (Intel Xeon).", "r²SCAN single point with band energies, 3 runs (9 atoms, 240 k-points, spin-polarised): from 13 s (bands at 10 k-points) to 35 s (bands at 112 k-points) on 16 vCPUs (Intel Xeon), summing to 77 s.", "r²SCAN single point with band energies (9 atoms, 32 k-points, bands at 17 k-points, spin-polarised): 21 s on 4 vCPUs (Intel Xeon).", "r²SCAN+SOC single point with band energies (9 atoms, 32 k-points, bands at 17 k-points): 18 s on 16 vCPUs (Intel Xeon).", "Together these used 68 vCPU-minutes."]}}